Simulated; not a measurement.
{"formula": "AgAlS2", "space_group": "I-42d", "property": "point defect", "of": {"defect": "Sr on Ag's site"}, "method": {"name": "r²SCAN supercell at one k-point, searched from several starting structures in PBEsol, corrected for its size, and set against HSE06's band edges", "program": "VASP 6.6.1, with our DFT code for the band edges and the permittivity, and pydefect 0.10.1 for the correction", "known_error": "Twenty donors' levels were 0.15 eV from measured ones on average, but the seven deeper than 0.1 eV were 0.4 off and the worst 1.4; formation energies were 0.5 eV off for Schottky and Frenkel pairs, nearly all in halides, and a like calculation of neutral oxygen vacancies was 0.8 eV off."}, "notes": ["Charges from +1 to −1 were calculated, in a supercell of 48 atoms whose images lie 10.4 Å apart. There, at one mean-value k-point, away from Γ, VASP relaxed nine defect structures with PBEsol, and then, with r²SCAN, the best at each charge that the defect held. A relaxation stops, often at its first step in the second functional, once it is predicted to gain under 4 meV more in the first or 8 meV in the second, and that gain is counted. One that runs out of steps may have up to 50 meV left. The size correction (after Kumagai and Oba) uses a static permittivity of 7.5 to 7.7 by axis.", "The remaining notes are on the crystal's structure and ground state.", "r²SCAN puts Cu's and Ag's filled d levels too high, so such a compound's gap is typically 0.6 to 1.1 eV too narrow, and can close."], "values": {"host_band_gap_eV": 3.15, "stable_charges": [1, 0], "further_charges_may_be_stable": true, "transition_levels": [{"charges": "+1/0", "above_valence_band_eV": 3.1, "below_conduction_band_eV": 0.06, "kind": "shallow donor"}], "formation_energy_with_fermi_level_at_valence_band_top_eV": {"+1": -0.05, "0": 3.04, "-1": 6.76}, "formation_energy_with_fermi_level_in_mid_gap_eV": 1.52, "growth_for_these_energies": {"favours_the_defect": "most", "chemical_potentials_from_elements_at_0_K_eV": {"Sr": -4.61, "Ag": 0.0}, "in_equilibrium_with": ["elemental Ag", "solid SrAl₂S₄ from the Materials Project"]}}, "structure": {"cell": {"a": 5.732, "c": 10.34}, "sites": [["Ag", "4a", 0, 0, 0], ["Al", "4b", 0, 0, 0.5], ["S", "8d", 0.2953, 0.25, 0.125]], "relaxed_in": "r²SCAN", "starting_structure": "a measured one from the Crystallography Open Database"}, "ground_state": {"method": "r²SCAN", "program": "our DFT code", "energy_above_hull_meV_per_atom": 0, "magnetic_order": "none"}, "notes_on_the_results": {"notes": ["Aligned by the mean electrostatic potential, HSE06's valence-band top lies 0.56 eV below r²SCAN's, and its conduction-band bottom 0.11 eV above r²SCAN's, whose gap is 2.48 eV with the supercell's settings. Unless it is said below, a deep level stays put while those edges move, so its depth changes by that edge's shift.", "The level (+1/0) is shallow: no deeper state of its electron was found by a search that began in PBEsol, and a hydrogen-like model with a calculated band mass of 0.25 free-electron masses binds it by roughly 0.058 eV. No negative state was found to be stable in the gap (though the crossing (+1/−1) lies only 0.25 eV inside the conduction band).", "At a charge of +1, it has 4 S at 2.79 Å, where Ag had 4 S at 2.57 Å.", "At a charge of −1 it or the atoms near it can rearrange, but the best such structure that was found misses being stable by 0.56 eV where it comes nearest: it has 4 S at 2.79 to 2.90 Å and 2 Al at 3.25 to 3.35 Å, where Ag had 4 S at 2.57 Å, and lies 0.4 Å off the site.", "At a charge of −1 each of the search's usual starting structures that settled in PBEsol left the extra electrons in its conduction band, which lies too low, or just below it, in an orbital that reaches far from the defect. In the perfect supercell, the best of nine other k-points puts the lowest empty level 0.73 eV higher than the usual one does. So four distorted starting structures were relaxed again at that k-point, whose total energies can't be set against the usual one's. The lowest structure that kept those electrons localised was relaxed in r²SCAN at the usual k-point, and kept them there too. Their orbital's largest share, 22%, is on one S. In that structure two Al have closed up from 3.86 to 2.75 Å apart, and have 12% and 10% of the orbital.", "With the Fermi level less than 0.05 eV above the valence-band top its energy is below zero, so it would form until it had pushed the Fermi level back.", "A DX centre isn't ruled out, since the search tried only a few distorted starting structures at a charge of −1. Only the nearest neighbours are listed, so longer bonds may be left out. HSE06 often makes so wide a gap too narrow, by a few tenths of an eV or, in the widest, by over 2 eV, so levels may lie further from one edge or both than is given, and one just inside the true gap may be missed. The edges' error also passes into the formation energies of charged states, and of those with a shallow or localised carrier."]}, "run_times": {"this_property": ["Our DFT code, r²SCAN single point (8 atoms, 75 k-points): 3 s on 4 vCPUs (AMD EPYC).", "Our DFT code, HSE06 single point with band energies (8 atoms, 75 k-points, bands at 2 k-points): 19 s on 16 vCPUs (AMD EPYC).", "Our DFT code, r²SCAN single point with band energies (8 atoms, 5×5×5 k-mesh, bands at 4 k-points): 4 s on 4 vCPUs (AMD EPYC).", "Our DFT code, r²SCAN DFPT Γ-point phonons, permittivity and Born charges with their ground state (8 atoms, 5×5×5 k-mesh, 5×5×5 k-mesh for the density and further k-points of its own for the field's response): 40 s on 16 vCPUs (Intel Xeon).", "pydefect, finite-size charge corrections, 9 runs: 1 to 2 s each on 4 vCPUs (AMD EPYC), summing to 17 s.", "Its runs, timed or not, include those on the perfect crystal, and any on an element, but not those behind its hull of competing phases."]}}